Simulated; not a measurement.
{"formula": "Mn3O5F", "space_group": "P-1", "property": "band gap", "method": {"name": "HSE06, without phonons or spin–orbit coupling", "program": "dft", "known_error": "In our tests HSE06 and r²SCAN disagreed on which magnets are half-metals, as on Co₂MnSi and Co₂FeSi, and we have no test of one spin's gap against measurement."}, "notes": ["HSE06 exaggerates a metal's splitting of the spins, and can make a half-metal of one that really has no such gap, or no moments.", "The calculation keeps the crystal's symmetry, so it could miss a gap that needs orbitals or charges to order, or atoms to pair.", "The remaining notes are on the crystal's structure and ground state.", "r²SCAN+U can choose the wrong magnetic order, or give one to a crystal that really has none."], "caution": "The crystal's structure or ground state is in some doubt; see the notes after the results.", "structure": {"cell": {"a": 5.333, "b": 5.377, "c": 6.886, "alpha": 73.49, "beta": 72.95, "gamma": 73.65}, "sites": [["Mn", "1a", 0, 0, 0], ["Mn", "1b", 0, 0, 0.5], ["Mn", "2i", 0.3486, 0.3339, 0.1594], ["Mn", "2i", 0.3568, 0.307, 0.6686], ["O", "2i", 0.1088, 0.0957, 0.7046], ["O", "2i", 0.2389, 0.2277, 0.9627], ["O", "2i", 0.3054, 0.6895, 0.0013], ["O", "2i", 0.3586, 0.9826, 0.3304], ["O", "2i", 0.4318, 0.4398, 0.3717], ["F", "2i", 0.0334, 0.6065, 0.6811]], "relaxed_in": "r²SCAN+U (U = 1.7 eV on Mn)", "starting_structure": "a calculated one from the Materials Project"}, "values": {"band_gap_eV": 0.0, "gap_of_one_spin_eV": 3.43, "sizes_of_the_largest_moments_within_atomic_spheres_μB": {"Mn": 3.36, "O": 0.11}}, "ground_state": {"method": "r²SCAN+U", "program": "dft", "energy_above_hull_meV_per_atom": 33, "band_gap_eV": 0.0, "magnetic_order": "ferromagnetic", "kind_of_order_is_decided_in_this_method": false}, "notes_on_the_results": {"notes": ["The bands touch, cross or nearly do, so any gap is under 0.05 eV.", "The band edges aren't followed once the gap has closed, so how far the bands overlap or have crossed is unknown.", "It is a half-metal in HSE06: the minority spin has a gap of 3.43 eV, with the Fermi level about 1.8 eV above the gap's lower edge.", "In r²SCAN+U it is a half-metal too.", "The remaining notes are on the crystal's structure and ground state.", "The crystal comes out as a metal with its U, which suits insulators: a U favours moments, and an order of charges or orbitals that would open a gap can be missed."]}, "run_times": {"this_property": ["HSE06 single point with band energies, 2 runs (18 atoms, 100 k-points, bands at 12 k-points, spin-polarised): 2.3 to 2.8 min each on 16 vCPUs (AMD EPYC).", "PBEsol+U single point, 6 runs (18 atoms, 18 k-points, spin-polarised): 10 to 17 s each on 4 vCPUs (AMD EPYC), summing to 76 s.", "PBEsol+U search for the lowest filling of the orbitals (18 atoms, 18 k-points, spin-polarised, light settings): 18 s on 4 vCPUs (AMD EPYC).", "Together these used 87 vCPU-minutes."]}}